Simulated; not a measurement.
{"material": "amorphous Zr₀.₆Al₀.₄O₁.₈ on Ge", "family": "amorphous insulators on silicon, germanium and other cubic channels", "design": {"channel": "Ge", "host": "Zr", "guest": "Al", "share": 0.4, "nitrogen": 0}, "what": "one cell of amorphous Zr₀.₆Al₀.₄O₁.₈", "formula": "Al16Zr24O72", "method": "Quenched from the melt with the learned potential PET-MAD, which also gave the vibrations, and relaxed with its cell in r²SCAN (our DFT code). The gap with vibrations is from one snapshot, so its difference from the gap at rest is noisy. A gap is at Γ. It passes over one filled level for every 20 anions, and up to as many empty ones that are spread over fewer than ten atoms. The optical permittivity is from r²SCAN in VASP.", "check_against_measurements": {"summary": "This method failed its check, against internal photoemission from one group on 12 channels and photoemission from seven groups on silicon. Between channels, a change in the insulator's conduction edge over the channel's valence edge was 0.68 eV off (root mean square), where 0.5 was allowed and predicting no change gives 0.70. A change of insulator was 0.69 eV off for electrons, against 0.64, and 0.87 for holes, against 0.92. Without silica, both were about twice as far off as predicting no change. Against internal photoemission, the conduction edges of insulators other than silica lay 0.5 eV too low on silicon, on average, and 0.5 eV too high on germanium. Barriers for holes were 0.7 eV too high on average, and Al₂O₃'s and HfO₂'s on silicon 0.9 to 2.3 eV too high. Nine of the alloy channels weren't compared, SiGe among them. The channel's gap, which the barrier for electrons subtracts, is unchecked, as are the density, the permittivity and the bonds.", "properties": {}}, "caveats": ["By our own rule, a cell is partly crystallised if its cations' strongest Bragg peak is over half a perfect crystal's. Glassy ones have 0.15 to 0.4 of it, and some lie between.", "The hybrid's gaps of these glasses can miss those of real films by about 2 eV either way. Silica's is 9.9 eV against a measured 8.9 (Afanas'ev and Stesmans, 2000)."], "quench_ps": 13.8, "partly_crystallised": false, "density_g_cm3": 4.585, "optical_permittivity_zz": 3.843, "gap_ev": {"r2scan": 4.338, "hse06": 5.451, "dielectric_dependent_pbe0": 6.32, "dielectric_dependent_pbe0_with_vibrations": 5.887}, "cations": {"Al": {"anions_around": 4.438, "median_bond_angstrom": 1.79}, "Zr": {"anions_around": 6.667, "median_bond_angstrom": 2.149}}, "largest_force_left_ev_angstrom": 0.059, "structure_from_learned_potential": {"lattice_angstrom": [[11.11, 0.0, 0.0], [0.0, 11.11, 0.0], [0.0, 0.0, 11.11]], "sites_fractional": [["O", 0.1348, 0.3878, 0.5435], ["O", 0.4427, 0.7026, 0.291], ["O", 0.8374, 0.6494, 0.1588], ["Zr", 0.6619, 0.5795, 0.7997], ["O", 0.5068, 0.912, 0.9046], ["Zr", 0.2662, 0.2719, 0.4739], ["Zr", 0.9201, 0.7031, 0.7345], ["O", 0.2084, 0.9297, 0.013], ["Zr", 0.6212, 0.8832, 0.744], ["O", 0.3019, 0.8846, 0.2189], ["O", 0.3786, 0.0937, 0.1231], ["O", 0.1558, 0.1207, 0.174], ["O", 0.4726, 0.3026, 0.1154], ["O", 0.704, 0.8087, 0.3242], ["O", 0.9196, 0.2103, 0.2331], ["Zr", 0.4799, 0.3689, 0.2939], ["Al", 0.7593, 0.515, 0.196], ["Zr", 0.5504, 0.0953, 0.4563], ["O", 0.2047, 0.0107, 0.3794], ["Zr", 0.1592, 0.537, 0.1413], ["O", 0.5151, 0.5096, 0.6888], ["Al", 0.7514, 0.7466, 0.4624], ["Al", 0.0943, 0.0279, 0.0584], ["Zr", 0.5474, 0.8442, 0.2524], ["O", 0.0656, 0.5308, 0.3158], ["O", 0.561, 0.1858, 0.3035], ["O", 0.4638, 0.958, 0.3779], ["O", 0.249, 0.3586, 0.7565], ["Al", 0.9322, 0.6538, 0.0249], ["O", 0.6035, 0.0964, 0.7074], ["O", 0.0253, 0.942, 0.1796], ["O", 0.8155, 0.4091, 0.0934], ["Al", 0.2005, 0.8074, 0.1161], ["O", 0.1288, 0.3589, 0.1819], ["O", 0.7306, 0.0952, 0.5079], ["O", 0.3776, 0.6959, 0.524], ["Zr", 0.1369, 0.9678, 0.6707], ["O", 0.743, 0.7438, 0.7653], ["Al", 0.6328, 0.8972, 0.0157], ["O", 0.7642, 0.8641, 0.5696], ["O", 0.003, 0.3541, 0.7475], ["Al", 0.0406, 0.6474, 0.4247], ["O", 0.9448, 0.7749, 0.9162], ["O", 0.82, 0.4598, 0.3336], ["O", 0.3689, 0.4227, 0.4507], ["Zr", 0.7546, 0.4449, 0.5171], ["Zr", 0.3676, 0.0229, 0.9365], ["Al", 0.836, 0.2533, 0.1045], ["Al", 0.22, 0.2066, 0.7928], ["O", 0.862, 0.155, 0.7222], ["O", 0.5136, 0.1451, 0.9578], ["O", 0.0011, 0.8596, 0.6923], ["Zr", 0.9844, 0.364, 0.3233], ["O", 0.1478, 0.7453, 0.3656], ["Zr", 0.2736, 0.276, 0.1054], ["Zr", 0.3723, 0.4703, 0.8363], ["O", 0.5209, 0.5139, 0.9491], ["O", 0.9665, 0.0267, 0.9597], ["O", 0.2608, 0.8994, 0.7915], ["O", 0.9031, 0.3314, 0.4966], ["O", 0.6806, 0.3156, 0.6093], ["O", 0.3502, 0.1144, 0.776], ["O", 0.2419, 0.8711, 0.5669], ["O", 0.485, 0.9036, 0.6293], ["Zr", 0.5881, 0.3169, 0.9599], ["Al", 0.8463, 0.9846, 0.5072], ["O", 0.8082, 0.5898, 0.9247], ["O", 0.6585, 0.6278, 0.5039], ["O", 0.7923, 0.8756, 0.0934], ["O", 0.4364, 0.1973, 0.5528], ["O", 0.2755, 0.4328, 0.9933], ["Zr", 0.4866, 0.5518, 0.5201], ["O", 0.5921, 0.4267, 0.4232], ["Al", 0.9456, 0.1461, 0.8553], ["O", 0.5849, 0.9855, 0.1402], ["Zr", 0.1266, 0.4966, 0.6892], ["O", 0.897, 0.7124, 0.4038], ["O", 0.0591, 0.721, 0.1293], ["Zr", 0.3632, 0.7837, 0.6932], ["O", 0.7206, 0.3884, 0.8563], ["O", 0.2221, 0.1785, 0.9554], ["O", 0.5231, 0.7217, 0.7731], ["O", 0.5648, 0.7589, 0.0849], ["Zr", 0.0175, 0.2345, 0.6023], ["O", 0.2847, 0.6732, 0.0829], ["O", 0.6889, 0.2057, 0.0823], ["Al", 0.7269, 0.1759, 0.6507], ["O", 0.2777, 0.5999, 0.7447], ["Zr", 0.8929, 0.8149, 0.2337], ["O", 0.0812, 0.1246, 0.7776], ["O", 0.3256, 0.2269, 0.304], ["O", 0.8015, 0.5411, 0.6753], ["O", 0.0152, 0.5714, 0.8109], ["O", 0.0402, 0.6228, 0.582], ["Zr", 0.036, 0.0668, 0.3263], ["Al", 0.5419, 0.1408, 0.13], ["Zr", 0.4586, 0.606, 0.1224], ["Al", 0.2892, 0.0506, 0.248], ["O", 0.5974, 0.5045, 0.1965], ["Al", 0.4742, 0.1882, 0.7138], ["O", 0.0894, 0.229, 0.402], ["O", 0.1971, 0.1654, 0.6088], ["O", 0.3499, 0.4784, 0.2115], ["O", 0.9187, 0.2536, 0.9651], ["O", 0.8873, 0.9576, 0.3572], ["Zr", 0.9002, 0.431, 0.8961], ["Al", 0.8674, 0.9039, 0.9567], ["O", 0.4791, 0.3167, 0.809], ["O", 0.989, 0.0547, 0.5347], ["Zr", 0.2974, 0.8222, 0.4002], ["O", 0.7304, 0.9452, 0.8907], ["O", 0.0182, 0.5162, 0.0273]]}, "structure_after_r2scan": {"lattice_angstrom": [[10.972, -0.151, -0.131], [-0.151, 11.156, 0.371], [-0.131, 0.371, 11.179]], "sites_fractional": [["O", 0.1462, 0.3776, 0.5398], ["O", 0.492, 0.6503, 0.3063], ["O", 0.8504, 0.6517, 0.1469], ["Zr", 0.6449, 0.5905, 0.7965], ["O", 0.507, 0.9102, 0.9382], ["Zr", 0.2729, 0.27, 0.4725], ["Zr", 0.9042, 0.7502, 0.7434], ["O", 0.2202, 0.9306, 0.0212], ["Zr", 0.5945, 0.8957, 0.7783], ["O", 0.3097, 0.8211, 0.2345], ["O", 0.3872, 0.0817, 0.1374], ["O", 0.1718, 0.1242, 0.1842], ["O", 0.4825, 0.2915, 0.1243], ["O", 0.6297, 0.8607, 0.4068], ["O", 0.9297, 0.1931, 0.2175], ["Zr", 0.5063, 0.3497, 0.3043], ["Al", 0.7774, 0.5189, 0.2064], ["Zr", 0.5409, 0.0448, 0.4794], ["O", 0.1946, 0.9914, 0.3715], ["Zr", 0.1599, 0.5292, 0.1112], ["O", 0.4972, 0.5376, 0.6784], ["Al", 0.7382, 0.7565, 0.4671], ["Al", 0.116, 0.0422, 0.0605], ["Zr", 0.5099, 0.8352, 0.2708], ["O", 0.0693, 0.525, 0.2846], ["O", 0.5705, 0.1731, 0.317], ["O", 0.4209, 0.972, 0.3637], ["O", 0.2348, 0.3689, 0.7575], ["Al", 0.9356, 0.659, 0.0132], ["O", 0.5984, 0.0961, 0.7286], ["O", 0.0371, 0.9491, 0.1755], ["O", 0.8573, 0.3994, 0.1529], ["Al", 0.2214, 0.7898, 0.1023], ["O", 0.1308, 0.3553, 0.169], ["O", 0.7247, 0.0619, 0.5333], ["O", 0.3642, 0.7067, 0.4994], ["Zr", 0.1651, 0.9819, 0.6876], ["O", 0.7162, 0.7645, 0.7593], ["Al", 0.6424, 0.8964, 0.0452], ["O", 0.8333, 0.8304, 0.5708], ["O", 0.9849, 0.3708, 0.7209], ["Al", 0.9752, 0.6099, 0.3828], ["O", 0.9371, 0.7977, 0.9226], ["O", 0.8493, 0.4946, 0.3512], ["O", 0.3907, 0.415, 0.4466], ["Zr", 0.7712, 0.4466, 0.5322], ["Zr", 0.3755, 0.0269, 0.951], ["Al", 0.8469, 0.258, 0.0936], ["Al", 0.2244, 0.2231, 0.8191], ["O", 0.8683, 0.1496, 0.7212], ["O", 0.513, 0.1471, 0.9629], ["O", 0.0129, 0.8958, 0.7237], ["Zr", 0.9808, 0.3591, 0.3026], ["O", 0.0742, 0.7448, 0.3583], ["Zr", 0.2827, 0.2787, 0.1172], ["Zr", 0.3663, 0.4794, 0.8203], ["O", 0.516, 0.5158, 0.9428], ["O", 0.978, 0.0488, 0.9636], ["O", 0.2934, 0.8944, 0.7893], ["O", 0.8957, 0.3122, 0.4784], ["O", 0.6922, 0.3096, 0.6213], ["O", 0.3409, 0.1246, 0.7834], ["O", 0.2125, 0.8566, 0.5772], ["O", 0.4932, 0.9107, 0.6168], ["Zr", 0.5778, 0.3198, 0.964], ["Al", 0.8531, 0.9749, 0.5012], ["O", 0.8117, 0.6086, 0.9094], ["O", 0.6655, 0.6248, 0.5181], ["O", 0.8014, 0.8876, 0.1048], ["O", 0.4445, 0.181, 0.5533], ["O", 0.2776, 0.4244, 0.9851], ["Zr", 0.4916, 0.5656, 0.4859], ["O", 0.6164, 0.4323, 0.4226], ["Al", 0.9536, 0.1674, 0.8516], ["O", 0.5909, 0.9778, 0.1637], ["Zr", 0.1062, 0.5039, 0.6593], ["O", 0.8452, 0.7141, 0.3666], ["O", 0.0765, 0.7146, 0.1085], ["Zr", 0.3559, 0.7693, 0.6779], ["O", 0.7142, 0.4033, 0.8786], ["O", 0.2184, 0.1705, 0.9716], ["O", 0.4963, 0.7316, 0.7947], ["O", 0.5716, 0.7575, 0.113], ["Zr", 0.0206, 0.2295, 0.5866], ["O", 0.3026, 0.66, 0.0671], ["O", 0.6947, 0.2133, 0.083], ["Al", 0.7272, 0.1628, 0.6545], ["O", 0.2617, 0.6058, 0.7241], ["Zr", 0.9187, 0.8158, 0.2284], ["O", 0.0894, 0.1526, 0.7715], ["O", 0.3354, 0.2229, 0.311], ["O", 0.786, 0.5342, 0.6963], ["O", 0.0086, 0.6057, 0.7687], ["O", 0.9879, 0.5663, 0.5339], ["Zr", 0.0303, 0.0706, 0.3193], ["Al", 0.5548, 0.135, 0.1518], ["Zr", 0.4767, 0.5903, 0.1249], ["Al", 0.3069, 0.0631, 0.2742], ["O", 0.6212, 0.4826, 0.1836], ["Al", 0.4738, 0.1943, 0.713], ["O", 0.096, 0.2322, 0.3897], ["O", 0.1999, 0.1434, 0.5858], ["O", 0.3673, 0.4573, 0.2044], ["O", 0.9154, 0.2779, 0.9485], ["O", 0.883, 0.9517, 0.3487], ["Zr", 0.8934, 0.455, 0.8545], ["Al", 0.8729, 0.9267, 0.9673], ["O", 0.4722, 0.3237, 0.8016], ["O", 0.9856, 0.0619, 0.5177], ["Zr", 0.2315, 0.8148, 0.4038], ["O", 0.7275, 0.9491, 0.9043], ["O", 0.0184, 0.524, 0.9928]]}, "run_times": ["r²SCAN and HSE06 on the channel's crystal in our DFT code (8 atoms): 44 s on 16 vCPUs (Intel Xeon).", "melt, quench and vibrations of the glass with PET-MAD, 6 runs (112 atoms): 2,454 to 3,212 s each on 4 vCPUs (AMD EPYC).", "r²SCAN relaxation of the glass in our DFT code, 6 runs (112 atoms): 98 to 473 s each on 16 vCPUs (AMD EPYC, Intel Xeon).", "levels of the glass in our DFT code, once with HSE06 and twice with dielectric-dependent PBE0, 6 runs (112 atoms): 279 to 484 s each on 16 vCPUs (AMD EPYC, Intel Xeon).", "melt and quench of the insulator on the channel with PET-MAD, 10 runs (230 atoms): 677 to 2,663 s each on 16 vCPUs (AMD EPYC, Intel Xeon).", "r²SCAN relaxation of the stack in our DFT code, 10 runs (230 atoms): 258 to 443 s each on 16 vCPUs (AMD EPYC, Intel Xeon)."]}